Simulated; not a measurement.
{"formula": "SrAuScTe3", "space_group": "Pnma", "property": "orbital make-up of the electronic states", "method": {"name": "r²SCAN+rVV10, with Löwdin's projections of the states", "program": "our DFT code", "known_error": "In our tests on 61 crystals, our DFT code and VASP agreed within 0.05 eV on a centre and 1 point on a share nine times in ten, but another choice of orbitals often changes a share by 10 to 60% of itself, and typically moves a centre by 0.1 eV, or by 0.3 for an early metal's d and 0.7 for a metal's p."}, "notes": ["Our DFT code projects the states on free atoms' orbitals, made orthogonal by Löwdin's method, and our own script averages over energy, so counts and shares are approximate.", "A shell's centre is the mean energy of the middle 80% of its filled states, over all its element's atoms, and its marks are the means around their 10% and 90% points. Its count includes its share of the bonds, so a formally empty shell has one too.", "Energies are from the valence-band top, and states are counted down to −12 eV, or −17 for Sc 3d, Te 5s and Te 5p. A shell may have gaps between its marks, so its centre is a mean and needn't be a level. Weight in a distant band can pull a mark far out, and the centre too.", "The shares of the highest filled and the lowest empty state are means over any states that are degenerate with them. Those within 0.3 eV can differ, since a flatter band nearby can outweigh that state.", "The rest of the states lies in shells that aren't named, such as most elements' outer s, or in no orbital, as between the atoms. Most metals' empty p shells aren't projected on, so their neighbours' counts and shares take in part of that weight.", "The empty d shell of Sr is projected on for the shares, and not for the counts.", "The d shells of Sr and Sc are wide enough to take in part of the neighbours' states, so their weight in the filled states can be too high.", "These states are calculated without spin–orbit coupling, which would split Au 5d and Te 5p.", "The remaining notes are on the crystal's structure and ground state.", "Without spin–orbit coupling, a narrow gap in r²SCAN+rVV10 of a compound of Sb, Te, Hg or Tl can be too wide as well as too narrow.", "With spin–orbit coupling a gap in r²SCAN+rVV10 is usually too narrow, so it needn't be nearer the real one than the gap without."], "caution": "The crystal's structure or ground state is in some doubt; see the notes after the results.", "structure": {"cell": {"a": 14.193, "b": 4.269, "c": 11.351}, "sites": [["Sr", "4c", 0.2176, 0.25, 0.0547], ["Au", "4c", 0.4925, 0.25, 0.5879], ["Sc", "4c", 0.0105, 0.25, 0.3293], ["Te", "4c", 0.1039, 0.25, 0.5621], ["Te", "4c", 0.3556, 0.25, 0.762], ["Te", "4c", 0.3805, 0.25, 0.3663]], "relaxed_in": "r²SCAN+rVV10", "starting_structure": "a calculated one from the Open Quantum Materials Database"}, "values": {"filled_shells": {"Au 5d": {"electrons_per_atom": 9.8, "centre_eV": -4.49, "lower_mark_eV": -5.6, "upper_mark_eV": -2.3}, "Sc 3d": {"electrons_per_atom": 1.7, "centre_eV": -2.67, "lower_mark_eV": null, "upper_mark_eV": -1.3}, "Te 5s": {"electrons_per_atom": 1.8, "centre_eV": -11.39, "lower_mark_eV": -12.0, "upper_mark_eV": -9.0}, "Te 5p": {"electrons_per_atom": 4.8, "centre_eV": -2.83, "lower_mark_eV": -5.1, "upper_mark_eV": -1.2}}, "shares_within_0.3_eV_of_the_valence_band_top_percent": {"Te 5p": 72, "Au 5d": 16, "Sc 3d": 6, "Sr 4d": 4, "the rest": 2}, "shares_within_0.3_eV_of_the_conduction_band_bottom_percent": {"Sc 3d": 69, "Sr 4d": 14, "Te 5p": 7, "Au 5d": 1, "Te 5s": 1, "the rest": 8}, "shares_of_the_highest_filled_state_percent": {"Te 5p": 80, "Au 5d": 13, "Sc 3d": 4, "Sr 4d": 2, "the rest": 1}, "shares_of_the_lowest_empty_state_percent": {"Sc 3d": 70, "Sr 4d": 16, "Te 5p": 4, "Au 5d": 1, "Te 5s": 1, "the rest": 8}}, "ground_state": {"method": "r²SCAN+rVV10", "program": "our DFT code", "energy_above_hull_meV_per_atom": 21, "magnetic_order": "none"}, "notes_on_the_results": {"notes": ["Part of Sc 3d lies far down, among the s bands, which pull its lower mark down to −7.3 eV, so that isn't given as a value.", "The remaining notes are on the crystal's structure and ground state.", "The ground state's band edges weren't searched for again with spin–orbit coupling, so its gap with that may be too wide."]}, "run_times": {"this_property": ["Our DFT code, r²SCAN+rVV10 single point with density of states, 2 runs (24 atoms, 63 k-points, 260-point k-mesh for the density of states): 77 to 90 s each on 16 vCPUs (AMD EPYC).", "Of these, the runs added for the analysis of the shells (methods run: r²SCAN+rVV10) used 21 vCPU-minutes.", "Of these, the runs added for the analysis of the band edges (methods run: r²SCAN+rVV10) used 24 vCPU-minutes.", "A calculation may also rest on runs that weren't added for it."]}}